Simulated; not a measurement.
{"formula": "Mg2NiRuSb2", "space_group": "Ibam", "property": "Mössbauer parameters", "of": {"nucleus": "121Sb"}, "method": {"name": "r²SCAN", "program": "dft", "known_error": "In our tests its isomer shifts missed 16 measured ones by 0.5 mm/s on average, and its quadrupole couplings missed 83 measured ones of various elements, three of them Sb's, by 10% in the median."}, "notes": ["The parameters are for atoms at rest. Velocities are for the γ ray of 37.13 keV. The coupling is eQVzz, for the ground level's tabulated quadrupole moment Q of −543 mb (Stone, IAEA, INDC(NDS)-0833, 2021).", "The isomer shift is against InSb, from the density at the nucleus by a straight line that is fitted to the measured shifts of 16 sites. In our tests that line put InSb itself at +0.47 mm/s, and not at zero. How well it ranks similar crystals hasn't been tested.", "Spin–orbit coupling is left out, which can move the gradients at and beside Sb. In our tests it moved some heavy elements' by next to nothing, and Bi's in Bi₂Se₃ by over half."], "values": {"sites": {"Sb": {"isomer_shift_mm_per_s": 1.67, "quadrupole_coupling_mm_per_s": 6.52, "Vzz_1e21_V_per_m2": -14.9, "asymmetry": 0.11, "Vzz_axis": "towards a neighbouring Mg"}}}, "structure": {"cell": {"a": 5.932, "b": 12.446, "c": 6.138}, "sites": [["Mg", "8j", 0.2502, 0.1399, 0], ["Ni", "4a", 0, 0, 0.25], ["Ru", "4b", 0.5, 0, 0.25], ["Sb", "8j", 0.2437, 0.874, 0]], "relaxed_in": "r²SCAN", "starting_structure": "a calculated one from the Alexandria database"}, "ground_state": {"method": "r²SCAN", "program": "dft", "energy_above_hull_meV_per_atom": 53, "magnetic_order": "none"}, "notes_on_the_results": {"notes": ["By Löwdin's projections, Sb's valence shell holds 1.69 s and 4.10 p electrons, of which the p orbital along the axis of Vzz holds 1.47 electrons, and the two across it 1.32 each on average. These counts move charge from anions to cations, so they compare only between sites with like neighbours, and to about 0.03 electron. In our tests an imbalance of under 0.2 electron followed the gradient poorly. In a few test crystals an s electron was worth about −19 mm/s of shift, and a p electron +1."]}, "run_times": {"this_property": ["r²SCAN single point with electric field gradients, 2 runs (12 atoms): 15 s (432 k-points) and 17 s (864 k-points) on 16 vCPUs.", "r²SCAN single point (12 atoms, 432 k-points): 26 s on 16 vCPUs (Intel Xeon).", "Together these used 15 vCPU-minutes."]}}